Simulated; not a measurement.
{"formula": "AgRhSnS3", "space_group": "Cmcm", "property": "orbital make-up of the electronic states", "method": {"name": "r²SCAN, with Löwdin's projections of the states", "program": "our DFT code", "known_error": "In our tests on 61 crystals, our DFT code and VASP agreed within 0.05 eV on a centre and 1 point on a share nine times in ten, but another choice of orbitals often changes a share by 10 to 60% of itself, and typically moves a centre by 0.1 eV, or by 0.3 for an early metal's d and 0.7 for a metal's p."}, "notes": ["Our DFT code projects the states on free atoms' orbitals, made orthogonal by Löwdin's method, and our own script averages over energy, so counts and shares are approximate.", "A shell's centre is the mean energy of the middle 80% of its filled states, over all its element's atoms, and its marks are the means around their 10% and 90% points. Its count includes its share of the bonds, so a formally empty shell has one too.", "Energies are from the Fermi level, and states are counted down to −12 eV, or −17 for Sn 5s, Sn 5p and S 3p. A shell may have gaps between its marks, so its centre is a mean and needn't be a level. Weight in a distant band can pull a mark far out, and the centre too.", "Densities of states are of both spins, and are converged to about 5%, except beside narrow peaks and in dips. Those at the Fermi level are averaged over about 0.1 eV, so beside a steep edge they take in its tail.", "The rest of the states lies in shells that aren't named, such as most elements' outer s, or in no orbital, as between the atoms. Most metals' empty p shells aren't projected on, so their neighbours' counts and shares take in part of that weight.", "These states are calculated without spin–orbit coupling, which would split Sn 5p.", "The remaining notes are on the crystal's structure and ground state.", "r²SCAN puts Cu's and Ag's filled d levels too high, so such a compound's gap is typically 0.6 to 1.1 eV too narrow, and can close."], "structure": {"cell": {"a": 3.597, "b": 15.237, "c": 9.158}, "sites": [["Ag", "4c", 0, 0.3072, 0.25], ["Rh", "4a", 0, 0, 0], ["Sn", "4c", 0, 0.6631, 0.25], ["S", "4c", 0, 0.0427, 0.25], ["S", "8f", 0, 0.3975, 0.0247]], "relaxed_in": "r²SCAN", "starting_structure": "a calculated one from the Open Quantum Materials Database"}, "values": {"filled_shells": {"Ag 4d": {"electrons_per_atom": 9.8, "centre_eV": -4.03, "lower_mark_eV": -5.1, "upper_mark_eV": -2.6}, "Rh 4d": {"electrons_per_atom": 7.8, "centre_eV": -2.75, "lower_mark_eV": -5.3, "upper_mark_eV": -0.8}, "Sn 5s": {"electrons_per_atom": 1.5, "centre_eV": -6.61, "lower_mark_eV": -10.9, "upper_mark_eV": -1.7}, "Sn 5p": {"electrons_per_atom": 2.1, "centre_eV": null, "lower_mark_eV": null, "upper_mark_eV": -0.6}, "S 3p": {"electrons_per_atom": 4.5, "centre_eV": -3.48, "lower_mark_eV": -6.1, "upper_mark_eV": -0.8}}, "states_at_the_fermi_level_per_eV_per_atom": 0.15, "mean_states_per_eV_per_atom_in_ranges_from_the_fermi_level": {"−1.5 to 0 eV": 0.67, "−0.3 to 0 eV": 0.58, "0 to 0.3 eV": 0.058, "0 to 1.5 eV": 0.17}, "shares_at_the_fermi_level_percent": {"S 3p": 48, "Rh 4d": 22, "Sn 5p": 12, "Ag 4d": 7, "Sn 5s": 5, "the rest": 5}, "states_at_the_fermi_level_per_eV_per_atom_of_its_element": {"Ag 4d": 0.069, "Rh 4d": 0.21, "Sn 5s": 0.045, "Sn 5p": 0.11, "S 3p": 0.15}}, "ground_state": {"method": "r²SCAN", "program": "our DFT code", "energy_above_hull_meV_per_atom": 108, "magnetic_order": "none"}, "notes_on_the_results": {"notes": ["Part of Sn 5p lies far down, among the s bands, which pull its lower mark down to −12.6 eV, and can pull its centre too, which comes out at −4.23 eV, so neither is given as a value.", "Within 1.5 eV of the Fermi level the density of states, per eV and atom and averaged over about 0.1 eV, is highest (0.97) at the lower end of that range. Within 1.5 eV of the Fermi level it is lowest (0.060) at +0.20 eV."]}, "run_times": {"this_property": ["Our DFT code, r²SCAN single point with density of states (12 atoms, 400 k-points, 2,527-point k-mesh for the density of states): 46 s on 16 vCPUs (AMD EPYC)."]}}